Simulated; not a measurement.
{"formula": "NiPS3", "space_group": "C2/m", "property": "Bader charges", "method": {"name": "r²SCAN+rVV10, with Bader's analysis of the density", "program": "our DFT code", "known_error": "In our tests on over 100 crystals, our DFT code's and VASP's mean charges of an element differed by 0.01 e in the median, and by about 0.3 e at most, in perchlorates, where our DFT code's match a calculation with all the electrons."}, "notes": ["A Bader charge is not an oxidation state: in a salt it's usually smaller, and in an alloy it also counts how the atoms share the space.", "Our own script averages the atoms' charges, and gives any maximum of the density on a bond between two like atoms of a non-metal or metalloid to those atoms.", "The remaining notes are on the crystal's structure and ground state.", "Without a U, the gap in r²SCAN+rVV10 of a compound with moments on an open d shell can be several times too narrow.", "r²SCAN+rVV10 can choose the wrong magnetic order, or give one to a crystal that really has none."], "values": {"mean_charges_e": {"Ni": 0.85, "P": 1.2, "S": -0.68}, "mean_basin_volumes_Å3": {"Ni": 10.5, "P": 10.9, "S": 23.7}}, "structure": {"cell": {"a": 5.806, "b": 10.053, "c": 6.628, "beta": 106.89}, "sites": [["Ni", "4g", 0, 0.1666, 0], ["P", "4i", 0.4423, 0, 0.8295], ["S", "4i", 0.2385, 0, 0.241], ["S", "8j", 0.2516, 0.3288, 0.2403]], "relaxed_in": "r²SCAN+rVV10", "starting_structure": "a calculated one from the Materials Project"}, "ground_state": {"method": "r²SCAN+rVV10", "program": "our DFT code", "energy_above_hull_meV_per_atom": 0, "magnetic_order": "antiferromagnetic"}, "run_times": {"this_property": ["Our DFT code, r²SCAN+rVV10 single point with Bader charges (20 atoms, 96 k-points, spin-polarised): 36 s on 16 vCPUs (AMD EPYC)."]}}